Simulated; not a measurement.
{"formula": "Hg2CdTeSe2", "space_group": "Cmc2_1", "property": "surface energy and work function", "of": {"face": "(1 0 0)", "termination": "HgSe, with CdTe at 2.26 Å beneath it as cut"}, "method": {"name": "r²SCAN+rVV10 on a slab", "program": "dft", "known_error": "In our r²SCAN tests, work functions were 0.2 eV too low on average and up to 0.7 (37 faces of 16 crystals), and five elements' mean surface energies within 21% of measurement; compounds' are untested."}, "notes": ["The surface stress is rough: in our test on one face of a metal, it went from 0.8 to 1.9 N/m with the mesh and the thickness.", "The cut breaks 7.2 Hg–Se (2.68 Å) bonds per nm², for the two new faces together.", "The slab is bare and stoichiometric. A learned potential (PET-OMat) chose its cut and starting positions, from which r²SCAN+rVV10 relaxed it. A reconstruction may have been missed, and no other thickness was tried.", "The values leave out spin–orbit coupling."], "caution": "Some of these results are doubtful; see the notes after them.", "structure": {"cell": {"a": 13.253, "b": 7.657, "c": 7.261}, "sites": [["Hg", "8b", 0.1714, 0.1624, 0], ["Cd", "4a", 0, 0.3137, 0.4726], ["Te", "4a", 0, 0.3329, 0.861], ["Se", "8b", 0.1694, 0.1632, 0.3675]], "relaxed_in": "r²SCAN+rVV10", "starting_structure": "a calculated one from the Alexandria database", "slab": {"atoms": 24, "thickness_A": 13.3, "surface_cell": {"a": 7.26, "b": 7.66, "gamma": 90.0}}}, "values": {"surface_energy_J_per_m2": 0.26, "work_function_eV": null, "tensile_surface_stress_averaged_over_directions_N_per_m": 0.0, "outer_atoms_move_out_from_slab_middle_A": {"Se": 0.11, "Hg": -0.52}}, "ground_state": {"method": "r²SCAN+rVV10", "program": "dft", "energy_above_hull_meV_per_atom": 43, "magnetic_order": "none"}, "notes_on_the_results": {"notes": ["The crystal has next to no gap, but the slab has one of 0.99 eV, and its Fermi level is taken at the middle of that. So its levels are unreliable, and aren't given as values.", "The atoms of so soft a crystal can stay where the learned potential left them, with forces under the limit, so the outer atoms' moves are unsure.", "The remaining notes are on the crystal's structure and ground state.", "The ground state's bands, in r²SCAN+rVV10, touch or overlap only slightly, and that functional can close a real gap."]}, "run_times": {"this_property": ["The learned potential PET-OMat, first guess at the structure, which DFT may not use (12 atoms): 10 s on 4 vCPUs (AMD EPYC).", "The learned potential PET-OMat, screening and relaxations of candidate slabs, 3 runs (at most 112 atoms): from 59 s (1 face) to 7.0 min (12 faces) on 16 vCPUs, summing to 9.1 min.", "r²SCAN+rVV10 relaxation in a fixed cell, 3 runs (24 atoms, 25 k-points, cell with vacuum): from 49 s (5 steps) to 2.9 min (11 steps) on 16 vCPUs (AMD EPYC), summing to 4.9 min.", "r²SCAN+rVV10 single point, 6 runs: from 34 s (12 atoms, 576 k-points) to 1.7 min (24 atoms, 64 k-points, cell with vacuum) on 16 vCPUs (AMD EPYC), summing to 6.3 min.", "r²SCAN+rVV10 single point with band energies, 2 runs (24 atoms, 64 k-points, bands at 16 k-points, cell with vacuum): 79 to 89 s each on 16 vCPUs (AMD EPYC).", "Together these used 6.2 vCPU-hours.", "These runs were for 3 cuts of its faces together."]}}